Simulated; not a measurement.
{"material": "amorphous Al₅₆Mg₃₃Ti₁₁ oxide", "family": "amorphous high-κ oxides", "design": {"base": "Al", "second": "Ti", "second_percent": 11, "third": "Mg", "third_percent": 33, "fourth": null, "fourth_percent": 0, "nitrogen": 0}, "nominal_atomic_percent": {"Al": 23.43, "Mg": 13.81, "O": 58.16, "Ti": 4.6}, "method": "One cell of this glass, which learned potentials quenched from the melt and DFT then relaxed. One cell's values scatter about the glass's. Springs kept the hot anions from pairing. So fast a quench leaves more disorder than a real glass has, and the composition may really crystallise or unmix. VASP then calculated the cells in r²SCAN+rVV10 at one k-point, without spin. A cell counts as relaxed if no force is over 0.15 eV/Å. A learned potential proposes how the ions follow a strain or a field, and directions in which it slides are pinned. That can leave one cell's modulus a fifth too high. The moduli are Voigt's averages, an upper bound. Neighbours are counted within 1.32 times the cation's usual distance to its three nearest anions, and their means are over the cations. The mean bond length averages each kind of bond's median. The formation energy is from the elements' crystals and molecules, whose runs had their own cutoff and k-meshes, with no correction. The electrons' responses are plain r²SCAN's. The spectrum is of independent electrons on a finer mesh, with the empty bands raised by HSE06's shift. Tauc's line is fitted where α is 30,000 to 200,000 per cm, and no gap is given where it ends well below the cells' lowest transitions. The index is at 633 nm, from ε∞ in a finite field, with that spectrum's dispersion.", "check_against_measurements": {"summary": "Against measurements on dense films and bulk glasses of oxides and oxynitrides, this method's mean error, and its root-mean-square error in a change, were: density 1% low and 5% (45 cases); Young's modulus 18% low and 21% (29 cases); index 1% high and 3% (34 cases); dielectric constant κ 3% low and 37% (76 cases); Tauc gap 13% low and 23% (31 cases, and 1 with no value). Over amorphous materials of all sorts, they were 1% high and 2% for 50 bond lengths, and 1% high and 13% for 53 coordination numbers. No formation energy or thermal conductivity was compared.", "properties": {"density": {"bar": "met", "least_change_taken_as_resolved": "12%"}, "Young's modulus": {"bar": "missed, with an error in a change of 21% (23% among films), against a bar of 11% and 64% for predicting no change", "least_change_taken_as_resolved": "26%"}, "refractive index": {"bar": "missed, with an error in a change of 4.1% among films, against a bar of 3.5% and 19% for predicting no change", "least_change_taken_as_resolved": "7%"}, "dielectric constant κ": {"bar": "missed, with an error in a change of 37% (45% among films), against a bar of 15% and 90% for predicting no change", "least_change_taken_as_resolved": "57%"}, "Tauc gap": {"bar": "missed, with an error in a change of 23%, against a bar of 9% and 39% for predicting no change", "least_change_taken_as_resolved": "26%"}, "mean bond length": {"bar": "missed, with an error in a change of 2.7% among films, against a bar of 2% and 22% for predicting no change", "least_change_taken_as_resolved": "4%"}, "mean coordination number": {"bar": "missed, with an error in a change of 13% (15% among films), against a bar of 10% and 69% for predicting no change", "least_change_taken_as_resolved": "17%"}}}, "atoms_in_the_cell": {"Al": 24, "Mg": 14, "O": 60, "Ti": 5}, "density_g_per_cm3": 3.024, "youngs_modulus_gpa": 95.055, "mean_coordination": 4.512, "mean_bond_length_angstrom": 1.876, "formation_energy_ev_per_atom": -3.149, "static_dielectric_constant": 8.558, "refractive_index": 1.716, "tauc_gap_ev": 5.069, "bulk_modulus_gpa": 43.674, "shear_modulus_gpa": 41.792, "electronic_dielectric_constant": 2.879, "hse06_gap_between_levels_at_gamma_ev": 4.824, "failures": [], "structure_from_the_learned_potential": {"cubic_cell_side_angstrom": 10.641, "positions_angstrom": {"Al": [[8.261, 10.237, 1.613], [10.137, 8.678, 9.174], [6.31, 5.473, 9.099], [3.288, 10.075, 0.884], [3.929, 5.35, 0.203], [6.946, 4.969, 1.354], [5.404, 8.166, 10.025], [0.373, 3.2, 9.463], [1.387, 0.249, 9.741], [9.259, 7.292, 0.948], [8.794, 6.103, 5.576], [0.735, 4.66, 6.745], [2.6, 9.035, 4.227], [6.641, 9.188, 5.124], [5.387, 9.788, 2.506], [8.076, 2.855, 8.353], [4.546, 2.052, 1.382], [1.977, 2.914, 4.579], [2.759, 5.936, 5.004], [7.233, 3.487, 5.535], [0.694, 9.502, 1.545], [7.541, 7.176, 2.832], [5.791, 6.213, 6.1], [9.221, 2.67, 0.593]], "Mg": [[1.937, 6.985, 2.116], [3.412, 5.966, 8.127], [3.508, 2.558, 9.135], [2.526, 8.187, 9.714], [4.218, 4.32, 2.908], [9.906, 2.807, 5.281], [0.053, 0.584, 3.616], [10.37, 8.245, 3.789], [9.266, 5.785, 8.655], [1.787, 1.177, 6.797], [7.472, 8.177, 7.933], [1.503, 2.449, 1.657], [4.75, 7.119, 3.146], [4.562, 9.233, 7.037]], "O": [[10.428, 0.829, 5.609], [8.953, 1.407, 1.771], [7.758, 3.421, 1.188], [5.497, 10.445, 5.648], [3.757, 1.493, 7.45], [3.279, 3.228, 1.468], [8.758, 7.121, 4.136], [6.827, 1.642, 8.403], [1.552, 1.947, 9.135], [7.992, 8.415, 1.524], [2.996, 10.119, 9.75], [0.927, 7.806, 8.608], [5.069, 9.121, 0.831], [2.033, 7.278, 4.11], [5.666, 2.894, 2.49], [4.892, 1.683, 10.337], [3.194, 4.491, 9.488], [3.564, 5.934, 1.856], [1.294, 9.717, 3.35], [2.115, 5.721, 6.61], [8.116, 2.812, 4.123], [6.385, 8.446, 3.534], [9.774, 9.901, 2.493], [8.674, 6.813, 7.147], [9.414, 7.267, 9.895], [0.069, 9.777, 10.41], [6.708, 7.146, 9.454], [8.999, 9.482, 8.087], [0.189, 3.406, 0.576], [9.371, 2.393, 9.472], [8.385, 5.946, 1.569], [0.158, 4.556, 8.397], [8.255, 9.748, 5.404], [4.038, 6.97, 9.983], [5.302, 5.532, 7.647], [5.691, 4.938, 0.076], [2.7, 4.414, 4.144], [8.454, 2.955, 6.668], [3.255, 7.955, 7.718], [5.625, 2.881, 5.577], [6.196, 5.891, 2.672], [6.168, 7.963, 6.348], [4.483, 6.255, 4.935], [0.17, 8.608, 5.829], [7.472, 0.076, 0.047], [4.206, 0.476, 2.032], [4.034, 8.924, 3.307], [2.261, 8.606, 1.049], [7.171, 5.254, 5.489], [0.096, 7.599, 1.849], [6.855, 0.253, 2.675], [2.798, 9.616, 5.874], [7.748, 4.509, 8.907], [5.693, 9.463, 8.752], [0.709, 2.414, 3.491], [1.192, 3.034, 6.187], [10.107, 4.924, 5.558], [1.648, 0.531, 1.013], [1.011, 10.29, 7.863], [3.103, 1.612, 4.853]], "Ti": [[9.684, 9.981, 6.405], [7.38, 2.124, 2.639], [6.181, 0.498, 9.578], [4.607, 1.442, 5.865], [1.629, 8.677, 7.089]]}}, "structure_relaxed_by_dft": {"cubic_cell_side_angstrom": 10.629, "positions_angstrom": {"Al": [[8.249, 10.218, 1.61], [10.126, 8.67, 9.163], [6.294, 5.454, 9.091], [3.289, 10.069, 0.891], [3.912, 5.339, 0.206], [6.932, 4.948, 1.353], [5.408, 8.151, 10.018], [0.379, 3.193, 9.442], [1.389, 0.251, 9.732], [9.252, 7.275, 0.951], [8.785, 6.097, 5.57], [0.733, 4.657, 6.739], [2.6, 9.041, 4.233], [6.638, 9.171, 5.109], [5.384, 9.782, 2.505], [8.061, 2.837, 8.335], [4.541, 2.067, 1.378], [1.978, 2.912, 4.581], [2.762, 5.935, 5.005], [7.221, 3.477, 5.517], [0.694, 9.5, 1.548], [7.529, 7.154, 2.824], [5.785, 6.203, 6.093], [9.21, 2.654, 0.575]], "Mg": [[1.935, 6.993, 2.128], [3.408, 5.959, 8.123], [3.512, 2.556, 9.108], [2.531, 8.185, 9.709], [4.222, 4.334, 2.917], [9.897, 2.817, 5.26], [0.054, 0.586, 3.623], [10.339, 8.255, 3.789], [9.241, 5.775, 8.649], [1.784, 1.155, 6.787], [7.461, 8.166, 7.925], [1.498, 2.456, 1.664], [4.743, 7.123, 3.131], [4.559, 9.229, 7.031]], "O": [[10.427, 0.834, 5.614], [8.939, 1.4, 1.763], [7.747, 3.403, 1.169], [5.493, 10.428, 5.63], [3.757, 1.477, 7.438], [3.273, 3.239, 1.482], [8.743, 7.111, 4.131], [6.809, 1.622, 8.381], [1.554, 1.937, 9.11], [7.987, 8.402, 1.519], [3.002, 10.115, 9.744], [0.933, 7.799, 8.603], [5.065, 9.1, 0.836], [2.042, 7.282, 4.122], [5.67, 2.902, 2.486], [4.889, 1.701, 10.323], [3.175, 4.482, 9.472], [3.552, 5.937, 1.854], [1.289, 9.712, 3.357], [2.109, 5.727, 6.608], [8.113, 2.821, 4.106], [6.378, 8.426, 3.521], [9.762, 9.896, 2.493], [8.671, 6.81, 7.142], [9.412, 7.256, 9.885], [0.072, 9.767, 10.399], [6.705, 7.125, 9.445], [8.984, 9.469, 8.08], [0.188, 3.389, 0.566], [9.364, 2.374, 9.443], [8.368, 5.931, 1.568], [0.151, 4.556, 8.387], [8.256, 9.734, 5.378], [4.036, 6.958, 9.969], [5.292, 5.521, 7.637], [5.671, 4.921, 0.08], [2.703, 4.411, 4.153], [8.442, 2.942, 6.65], [3.256, 7.944, 7.706], [5.608, 2.878, 5.565], [6.178, 5.875, 2.667], [6.166, 7.951, 6.336], [4.483, 6.251, 4.923], [0.157, 8.599, 5.82], [7.45, 0.081, 0.049], [4.214, 0.487, 2.019], [4.031, 8.931, 3.313], [2.258, 8.604, 1.056], [7.166, 5.247, 5.48], [0.093, 7.594, 1.86], [6.852, 0.248, 2.677], [2.79, 9.624, 5.883], [7.73, 4.488, 8.893], [5.688, 9.44, 8.738], [0.7, 2.419, 3.498], [1.2, 3.032, 6.189], [10.1, 4.92, 5.547], [1.645, 0.538, 1.017], [1.008, 10.264, 7.863], [3.094, 1.601, 4.838]], "Ti": [[9.671, 9.976, 6.404], [7.376, 2.118, 2.627], [6.156, 0.492, 9.565], [4.596, 1.432, 5.85], [1.626, 8.648, 7.077]]}}, "run_times": ["melt and quench on the learned potential PET-MAD-S 1.6 (with VASP's single points, to correct its pressure), 6 runs (98 to 103 atoms): 5,721 to 6,463 s each on 4 vCPUs (AMD EPYC).", "r²SCAN+rVV10 relaxation in VASP, 6 runs (98 to 103 atoms): 237 to 446 s each on 16 vCPUs (AMD EPYC, Intel Xeon).", "r²SCAN response to a field in VASP, 4 runs (100 to 103 atoms): 736 to 1,555 s each on 16 vCPUs (AMD EPYC).", "r²SCAN+rVV10 force constants in VASP, 4 runs (100 to 103 atoms): 688 to 989 s each on 16 vCPUs (AMD EPYC, Intel Xeon).", "r²SCAN+rVV10 elastic constants in VASP, 6 runs (98 to 103 atoms): 635 to 1,391 s each on 16 vCPUs (AMD EPYC, Intel Xeon).", "HSE06 levels in VASP, 4 runs (100 to 103 atoms): 96 to 158 s each on 16 vCPUs (AMD EPYC, Intel Xeon).", "r²SCAN optical spectrum in VASP, 4 runs (100 to 103 atoms): 288 to 811 s each on 16 vCPUs (AMD EPYC, Intel Xeon)."]}